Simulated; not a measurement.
{"formula": "MnTi(BO3)2", "space_group": "R-3", "property": "magnetocrystalline anisotropy and orbital moments", "method": {"name": "r²SCAN with spin–orbit coupling, in the projected form, by second variation", "program": "dft", "known_error": "On insulators with first-row d³ or high-spin d⁵ ions in our tests, it missed the measured anisotropy by up to 0.35 meV per magnetic atom. On eight of those in the DFT code, second variation missed by up to 0.13 meV, which was half of that crystal's measured value, and gave the wrong sign for one with a tiny anisotropy. r²SCAN has no unique form for spins that can tilt. On 60 random magnets with small cells, in the DFT code but with older PAW data and coarser k-meshes, the spin–orbit part in its multicollinear form, which we trust less, differed from the projected form's by a median of 21%, and had the other sign for 6. In the projected form, second variation came within 10% of self-consistent runs for 56 of the 58 of those that had both."}, "notes": ["These values belong to the calculated collinear order, which may well not be the real one, and another order would have others.", "Spin–orbit coupling is added to the collinear state by second variation. In r²SCAN the spin moments within atomic spheres are Mn ±4.27 μB. This calculation leaves out the U, so its moments and gap differ from the ground state's. Without spin–orbit coupling, and on a rough k-mesh, the gap is about 1.8 eV.", "The anisotropy is for 0 K, and includes the dipolar energy.", "The remaining notes are on the crystal's structure and ground state.", "In our tests on oxides of divalent Mn or Ni, the gap in r²SCAN with a U was mostly too narrow, by up to 1.8 eV.", "r²SCAN+U can choose the wrong magnetic order, or give one to a crystal that really has none."], "caution": "Some of these results are doubtful; see the notes after them.", "values": {"anisotropy_constant_MJ_per_m3": 0.024, "anisotropy_energy_meV_per_magnetic_atom": 0.014, "easy_axis": "[−0.01 1 0.02]", "hard_axis": "[1 0.50 0.06]", "direction_is_clear_of_the_known_error": false}, "structure": {"cell": {"a": 4.715, "c": 14.923}, "sites": [["Mn", "3a", 0, 0, 0], ["Ti", "3b", 0, 0, 0.5], ["B", "6c", 0, 0, 0.2437], ["O", "18f", 0.027, 0.3044, 0.2444]], "relaxed_in": "r²SCAN+U (U = 1.7 eV on Mn and 1.4 eV on Ti)", "starting_structure": "a calculated one from the Open Quantum Materials Database"}, "ground_state": {"method": "r²SCAN+U", "program": "dft", "energy_above_hull_meV_per_atom": 4, "magnetic_order": "antiferromagnetic", "kind_of_order_is_decided_in_this_method": false}, "notes_on_the_results": {"notes": ["In the calculated order, spins are opposed in 2/3 of the Mn–Mn pairs at 4.71 Å and in 1/3 at 5.67 Å. The real crystal's pattern can be another.", "The easiest direction comes out as [−0.01 1 0.02]. Spins along [−0.83 −0.58 1] cost 0.0141 meV per magnetic atom more, and along [1 0.50 0.06], the hardest, 0.0711. The barrier between the first two is K = 0.0236 MJ/m³. K is less than semilocal functionals usually miss by in an insulator, so which direction is easier isn't settled. The order has less symmetry than the crystal, and this is for the domain whose spins are reversed by the shortest step along [110] and kept by that along b.", "In meV per magnetic atom, the energy along [−0.83 −0.58 1] less that along [−0.01 1 0.02] is made of +0.0076 from spin–orbit coupling in second variation and +0.0065 from the dipolar fields between the atoms (without a sample's shape). Half the change in each element's spin–orbit energy is Mn +0.0035, Ti +0.0029, B +0.0001, O +0.0007. That splits what two elements cause together equally between them, and would add up to the first part if second order were exact.", "Orbital moments projected on orthogonalised (Löwdin) atomic orbitals are all under 0.002 μB.", "The dipolar part is summed over the spin density of the run without spin–orbit coupling. It leaves out each atom's field on itself, taking an atom to be all the points that lie nearest to it. With touching spheres as the atoms, it would be +0.0092 meV per magnetic atom, in place of +0.0065.", "In its projected form, r²SCAN sees the spin density only along the direction that is being tested, so a tilt of the spins away from that direction has no exchange field.", "The finest k-mesh has 384 points, with a smearing of 0.05 eV. The directions are compared by their free energies at that smearing. The PAW data and the cutoff, of 594 eV, are the defaults of the DFT code.", "The remaining notes are on the crystal's structure and ground state.", "The magnetic order is undecided, since the lowest states are too close to rank with confidence.", "The gap depends on the order: in r²SCAN+U and on the same k-points, another state, with a net moment of 5.0 μB per formula unit, has a gap that is 0.14 eV narrower."]}, "run_times": {"this_property": ["r²SCAN single point (20 atoms, 48 k-points, spin-polarised): 15 s on 4 vCPUs (Intel Xeon).", "NumPy and SciPy, dipolar sum over the spin density: 9 s on 4 vCPUs (Intel Xeon).", "r²SCAN single point with force-theorem magnetic anisotropy, continued from the converged state, 2 runs (20 atoms, 48 k-points, spin-polarised): 45 s and 2.6 min (384-point k-mesh for the non-self-consistent bands) on 4 vCPUs (Intel Xeon).", "Together these used 15 vCPU-minutes."]}}